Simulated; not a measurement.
{"material": "amorphous Si₆₉H₃₁ at 1.891 g/cm³", "nominal_atomic_percent": {"H": 31.0, "Si": 69.0}, "how_its_cells_were_made": "Learned potentials (NEPs) cooled 6 melts of about 129 atoms (starting temperature 2000 to 2600 K) at 4.4 to 79 K/ps, at the stated density. Of several coolings of each, the amorphous one of lowest energy was annealed by the learned potential PET-MAD. The amorphous ones were 6 from NEP89. VASP, in r²SCAN+rVV10 without spin, then relaxed each glass's atoms at 0 K. Springs hindered gas molecules from forming while it was hot. The density is an input. So fast a quench leaves far more dangling bonds than a real film has, and the composition may really crystallise or unmix.", "cell": "Number 5 of 6. One cell's values scatter about the glass's.", "atoms_in_the_cell": {"H": 40, "Si": 89}, "structure": {"method": "A learned potential's quench, last relaxed in r²SCAN+rVV10 by our DFT code.", "cubic_cell_side_angstrom": 13.065, "positions_angstrom": {"H": [[12.84, 1.25, 6.09], [5.62, 1.72, 8.38], [3.41, 2.08, 10.06], [6.52, 1.78, 5.17], [8.68, 9.03, 8.13], [12.07, 11.8, 10.65], [12.66, 7.83, 6.58], [10.76, 8.33, 5.43], [8.72, 1.77, 1.68], [7.72, 6.43, 8.99], [7.7, 3.54, 9.79], [2.42, 2.55, 4.25], [0.49, 2.76, 2.93], [1.66, 12.8, 6.27], [6.76, 10.18, 6.3], [11.12, 4.08, 6.11], [10.63, 1.27, 5.16], [9.76, 5.35, 8.77], [0.98, 0.66, 0.06], [12.21, 8.03, 9.86], [7.59, 12.39, 6.05], [10.21, 11.11, 5.8], [7.14, 7.66, 7.11], [5.32, 8.46, 7.77], [7.58, 4.04, 5.95], [10.46, 0.11, 11.52], [6.34, 4.84, 7.52], [11.54, 12.37, 8.65], [8.51, 11.19, 9.16], [7.66, 0.16, 9.45], [11.26, 10.0, 8.42], [3.9, 7.28, 6.49], [5.9, 11.94, 8.87], [6.66, 1.06, 1.83], [12.9, 3.23, 8.32], [12.95, 1.22, 9.68], [10.95, 2.25, 9.8], [10.51, 7.13, 7.48], [10.48, 2.74, 3.27], [1.15, 4.1, 6.71]], "Si": [[5.48, 0.87, 11.77], [9.22, 12.74, 12.24], [0.61, 2.48, 9.35], [5.08, 1.55, 5.45], [4.94, 7.65, 1.21], [9.22, 10.46, 12.69], [8.26, 2.84, 11.0], [4.19, 8.9, 10.59], [4.66, 12.39, 5.95], [8.5, 7.27, 2.42], [7.43, 10.83, 3.32], [1.19, 10.58, 8.98], [10.13, 6.87, 11.58], [10.2, 9.22, 11.03], [7.24, 5.2, 5.07], [0.67, 4.35, 2.48], [10.71, 8.06, 2.04], [13.04, 0.93, 3.0], [10.14, 7.12, 6.04], [3.56, 0.62, 1.96], [2.48, 12.06, 5.26], [3.1, 6.61, 0.24], [2.82, 3.15, 12.53], [5.68, 0.25, 1.02], [2.71, 1.64, 8.79], [4.22, 9.32, 8.29], [11.79, 4.65, 1.21], [9.52, 11.92, 3.14], [1.5, 5.45, 6.2], [7.26, 8.53, 3.92], [8.5, 9.73, 9.43], [0.2, 5.73, 4.32], [3.75, 2.22, 3.66], [4.56, 2.39, 7.55], [4.99, 5.16, 10.12], [2.44, 0.93, 13.02], [0.61, 10.82, 2.23], [1.23, 8.52, 1.95], [3.22, 10.37, 12.21], [4.62, 11.63, 8.17], [12.14, 10.63, 11.57], [1.13, 5.99, 11.01], [6.86, 6.61, 10.2], [6.07, 11.04, 1.37], [3.41, 6.63, 10.98], [12.14, 11.57, 0.66], [5.04, 5.53, 4.39], [9.45, 0.49, 1.4], [10.36, 4.22, 3.06], [6.65, 11.39, 5.44], [7.6, 0.6, 10.87], [11.94, 0.59, 5.08], [11.67, 6.84, 0.27], [5.0, 3.29, 11.62], [10.76, 5.39, 9.88], [7.04, 3.96, 12.63], [7.1, 9.75, 12.77], [10.57, 3.23, 10.86], [6.71, 3.73, 1.8], [3.13, 8.99, 3.32], [0.84, 7.67, 12.73], [4.57, 4.12, 2.63], [3.53, 12.59, 11.49], [1.14, 9.67, 11.31], [2.7, 4.56, 1.3], [3.76, 5.82, 6.27], [12.15, 11.14, 8.06], [12.6, 7.82, 3.43], [7.96, 6.1, 12.15], [4.1, 9.85, 1.32], [5.07, 7.67, 3.51], [2.74, 12.41, 9.29], [12.01, 2.91, 12.7], [1.9, 12.57, 3.06], [10.37, 10.38, 1.62], [12.66, 6.67, 9.42], [0.65, 7.21, 7.44], [12.87, 9.98, 4.31], [0.86, 3.67, 11.39], [2.1, 9.05, 7.42], [7.83, 7.32, 5.84], [11.67, 11.39, 5.75], [11.74, 0.86, 1.02], [4.9, 4.65, 7.89], [8.21, 5.0, 2.98], [11.13, 5.17, 5.08], [1.94, 9.84, 5.21], [6.56, 8.93, 10.62], [7.17, 7.62, 0.57]]}}, "density": {"method": "It's an input.", "g_per_cm3": 1.89}, "pressure": {"method": "The static pressure at that density, in r²SCAN+rVV10 by our DFT code.", "known_error": "It was within 1.5 GPa of VASP's in 19 films. It depends on the quench, and isn't a prediction of a deposited film's stress.", "gpa": 1.1}, "thermal_conductivity": {"method": "Calculated by the harmonic theory of Allen and Feldman, in r²SCAN+rVV10 without spin, by our plane-wave PAW DFT code. That relaxed the cell's atoms again at its volume, to 0.003 eV/Å, and found its force constants by perturbation theory, at 500 eV and the k-point (¼, ¼, ¼). They were interpolated to 4×4×4 wavevectors. The long-ranged forces of the Born charges are left out in this cell, where the filled and empty levels at that k-point, which may be a defect's, lie within 0.5 eV, and the levels there are smeared by 0.05 eV. A mode's diffusivity sums its couplings to the others by the heat flux, and we gave that sum's delta function a Gaussian's standard deviation of 1.1 meV, which is four spacings of the lower half of the modes. The modes have Bose–Einstein statistics, and the structure is frozen at every temperature. Anharmonicity, the long free paths of sound waves, any electrons' heat and a film's interfaces are left out.", "known_error": "It failed its check, and can read far too low. For 17 films of silicon nitride, silicon and carbon at room temperature, it gave a median 0.7 of the measured value, and 0.4 to 1.0 for eight in ten. It told them apart no better than one constant does. Hydrogenated silicon came out at a third of the measured value, and a bulk diamond-like carbon at under a tenth. Three carbon films read 0.8 to 1.5 at room temperature, and 0.4 to 0.9 at 100 K.", "at_300_k_w_per_m_k": 0.493, "along_x_y_and_z_at_300_k_w_per_m_k": [0.528, 0.502, 0.449], "by_temperature_w_per_m_k": {"100 K": 0.304, "150 K": 0.389, "200 K": 0.44, "250 K": 0.472, "300 K": 0.493, "400 K": 0.517, "500 K": 0.53, "600 K": 0.537}}, "run_times": ["r²SCAN+rVV10 relaxation, perturbation theory and Allen–Feldman sums in our DFT code (129 atoms): 1,846 s on 16 vCPUs (AMD EPYC)."]}